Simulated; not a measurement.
{"material": "amorphous SiO₂/largely crystalline HfO₂ with an oxide layer of 50% Ce and 50% Ge", "family": "dipole layers between amorphous silica and largely crystalline hafnia", "design": {"dopant": "Ge", "codopant": "Ce", "share": 50}, "added_cations_1e14_per_cm2": {"Ce": 3.63, "Ge": 3.63}, "method": "Learned potentials made this structure. NEP89 quenched the two films, and PET-MAD relaxed them, and then, with every mass set to 25 u, melted the middle of the stack at 5000 K, held it at 3200 K for 4.5 ps, cooled it to 1400 K in 9 ps and then to 100 K, and relaxed it. r²SCAN at 500 eV (PAW, Γ point, dipole correction) then relaxed it for up to 12 steps, towards 0.12 eV/Å. Atoms tagged 0 stayed where the potentials put them, and those tagged 2 moved as one body. The undoped stacks' and crystalline oxides' values were calculated beforehand in the DFT code, with the same PAW files. A threshold shift is the vacuum step of a blank, which is the same stack with a layer of HfO₂, less this stack's.", "check_against_measurements": "This method missed its check: for six elements, differences between mean shifts were 0.32 V off, where 0.25 was allowed and predicting no change gives 0.44. That supports a large change's direction, and not its size. The other quantities are unchecked. No measured shift was compared for Ce. No measured shift was compared for Ge.", "limits": "There is no silicon channel, gate metal or fixed charge, and the layer was put at the interface by hand. The potentials have no explicit long-range electrostatics. PET-MAD's energies favour large dipoles more than r²SCAN's do, so it probably exaggerates differences between layers. The slab's free faces can set its gap. The melt's height is fixed by an assumed volume for each oxide, which the added thickness mostly repeats.", "note": "This is one small glass. Its step scatters from glass to glass by 0.6 to 1.2 V, depending on the layer, so only the mean of many is a prediction. A state's shares are as the DFT code divides it among the atoms, and another division would give other shares.", "zero_of_the_shifts": "The blank only adds HfO₂ to HfO₂, which should shift nothing, yet its vacuum step lies 0.26 ± 0.05 V from that of the stack with no layer, for an unknown cause. So the zero of these shifts is unsure by about that much, and those from the blank were mostly more negative than the measured ones.", "threshold_shift_of_all_cells_V": {"mean": -0.392, "standard_error": 0.061, "cells": 122, "mean_from_the_stack_with_no_layer": -0.126}, "r2SCAN": {"vacuum_step_hafnia_less_silica_eV": -0.356, "slab_gap_eV": 1.709, "highest_filled_state_shares": {"O": 0.95, "Si": 0.0, "Hf": 0.04, "Ce": 0.01, "Ge": 0.0}, "lowest_empty_state_shares": {"O": 0.04, "Si": 0.0, "Hf": 0.0, "Ce": 0.95, "Ge": 0.0}, "threshold_shift_V": -1.144, "largest_force_left_eV_per_angstrom": 1.198, "dopants": {"Ce": {"effective_coordination_number": 3.62, "oxygen_bond_angstrom": 2.092, "share_of_its_oxygens_on_Si": 0.38, "share_of_its_oxygens_on_Hf": 0.44}, "Ge": {"effective_coordination_number": 4.07, "oxygen_bond_angstrom": 1.764, "share_of_its_oxygens_on_Si": 0.29, "share_of_its_oxygens_on_Hf": 0.59}}, "Si_O_Si_bridges": 43, "oxygens_on_one_Si": 11, "O_O_bonds": 0}, "structure_from_the_learned_potentials": {"cell_angstrom": [10.5, 10.5, 29.0], "elements": "O Si O O O O Si O O O Si O O O Si O O Si O Si O Si O O O Si O Si Si O Si Si O O O O Si O O O O O Si O O O O O Si Si Si Si O O O O O O O O Si O O Si Si Si O O Si O Si O O Hf O Hf Hf Hf Hf O Hf O Hf Hf O O Hf O Hf O Hf O Hf O O Hf O O O Hf O Hf O O O O O O O O O O Hf O O O O O O O O O O O Hf Hf Hf O Hf O O Hf O O O O Hf O Hf O Hf O O O O O Ce Ge Ce O O Ce O O O Ge O Ge O Ce O O O O Ge O O O", "tags": "010100001001101001000101011101000010001111011110110101011011111010010011112211221221121212112222111112212221122121222111122212211112121112222121111111111111111111111111", "positions_angstrom": [[2.121, 7.28, 5.05], [6.449, 9.455, 9.526], [10.264, 1.556, 7.785], [4.352, 1.304, 11.713], [2.691, 8.242, 7.54], [8.355, 8.876, 6.605], [4.831, 10.38, 5.934], [0.05, 10.174, 5.824], [5.68, 5.197, 11.145], [6.27, 8.581, 8.173], [0.687, 0.964, 6.562], [2.524, 9.822, 11.149], [1.144, 2.275, 9.797], [10.127, 7.461, 5.421], [0.862, 6.984, 11.19], [0.096, 8.623, 7.837], [5.405, 4.219, 6.2], [5.308, 4.401, 9.78], [1.073, 3.748, 7.39], [0.381, 2.865, 8.544], [3.674, 9.359, 5.356], [9.167, 3.669, 10.53], [3.021, 3.514, 5.527], [7.799, 8.838, 10.178], [0.8, 4.905, 5.066], [7.648, 0.112, 13.026], [1.708, 2.504, 15.419], [5.153, 9.122, 14.194], [0.868, 6.426, 5.634], [7.011, 0.984, 11.81], [1.425, 3.586, 5.815], [3.498, 0.993, 8.157], [4.831, 1.484, 5.46], [4.603, 10.494, 7.526], [6.767, 0.528, 9.229], [6.742, 6.724, 6.443], [9.913, 8.779, 6.375], [4.023, 2.496, 7.759], [3.239, 1.136, 9.69], [1.083, 4.735, 13.733], [8.751, 0.753, 13.995], [10.038, 3.505, 11.888], [6.857, 8.356, 6.687], [6.21, 3.005, 9.801], [5.858, 10.142, 18.384], [8.125, 4.858, 10.733], [3.848, 3.728, 10.117], [1.055, 6.288, 7.253], [1.258, 7.724, 14.163], [7.13, 5.421, 11.9], [1.317, 7.613, 8.143], [8.366, 8.094, 11.493], [0.813, 2.128, 5.412], [9.782, 7.363, 11.192], [2.126, 0.716, 7.304], [4.223, 9.497, 12.947], [4.065, 1.419, 16.655], [6.137, 9.443, 5.691], [8.579, 2.192, 10.242], [1.404, 7.622, 9.756], [4.056, 10.161, 11.504], [9.875, 4.002, 9.118], [7.56, 4.829, 13.322], [5.452, 5.758, 6.813], [7.065, 1.692, 10.311], [3.242, 7.932, 6.022], [4.287, 6.706, 6.207], [5.129, 9.453, 10.471], [4.372, 2.923, 6.216], [5.309, 5.519, 8.42], [3.406, 2.357, 10.874], [7.283, 7.023, 11.954], [7.8, 2.024, 20.078], [7.926, 5.731, 18.312], [2.5, 3.38, 21.929], [4.25, 4.794, 22.414], [4.168, 5.831, 18.492], [9.515, 3.126, 19.862], [4.25, 10.041, 22.428], [6.005, 5.906, 22.134], [5.873, 8.715, 19.888], [9.499, 3.376, 21.933], [0.75, 4.791, 22.414], [2.497, 8.481, 19.756], [4.222, 4.455, 20.265], [2.5, 0.654, 22.132], [9.444, 8.276, 19.814], [4.249, 8.667, 23.9], [0.671, 0.489, 18.767], [7.746, 3.418, 23.887], [2.136, 4.452, 15.402], [1.534, 2.229, 17.929], [9.501, 2.125, 23.516], [2.499, 8.628, 21.945], [4.247, 3.422, 23.885], [0.751, 10.039, 22.428], [6.021, 4.851, 18.404], [4.423, 7.299, 19.821], [0.751, 1.953, 20.231], [0.77, 5.836, 18.494], [9.598, 7.012, 18.193], [7.752, 4.792, 22.418], [0.75, 6.226, 23.945], [9.541, 3.191, 15.714], [4.251, 0.983, 23.945], [5.997, 3.381, 21.931], [5.998, 8.629, 21.945], [4.811, 6.874, 16.916], [7.779, 4.572, 20.264], [0.751, 0.981, 23.946], [0.753, 3.42, 23.885], [0.825, 9.743, 20.351], [2.501, 7.372, 23.524], [0.728, 5.289, 16.462], [7.756, 6.225, 23.948], [9.5, 0.648, 22.137], [6.002, 0.654, 22.134], [1.261, 9.289, 14.641], [9.554, 9.756, 18.509], [7.967, 10.306, 16.592], [0.722, 7.28, 20.07], [9.502, 5.904, 22.13], [9.498, 8.625, 21.943], [4.25, 6.227, 23.944], [6.105, 3.35, 19.784], [7.749, 10.039, 22.43], [6.001, 2.129, 23.515], [0.858, 4.536, 20.184], [2.439, 3.174, 19.711], [7.711, 9.801, 20.268], [4.237, 2.022, 19.456], [2.501, 2.13, 23.514], [4.055, 4.905, 15.157], [2.499, 5.906, 22.129], [6.428, 2.118, 18.054], [2.285, 9.876, 18.168], [7.86, 0.56, 18.537], [7.751, 0.98, 23.95], [9.502, 7.372, 23.524], [0.751, 8.667, 23.9], [6.002, 7.375, 23.526], [4.151, 9.739, 20.362], [7.746, 8.666, 23.901], [2.428, 7.035, 18.288], [10.234, 7.264, 14.561], [7.456, 7.376, 19.476], [9.318, 9.674, 15.317], [0.254, 2.317, 16.574], [0.848, 10.475, 10.014], [0.321, 0.505, 16.461], [5.348, 7.491, 14.21], [9.166, 5.144, 14.885], [10.126, 0.016, 11.326], [6.492, 10.015, 14.039], [2.494, 6.936, 14.936], [1.153, 4.077, 12.124], [4.285, 9.45, 15.509], [4.277, 6.634, 15.295], [7.896, 5.79, 16.317], [2.581, 0.135, 15.911], [1.503, 7.564, 12.545], [9.52, 4.481, 18.39], [2.376, 2.844, 12.041], [9.517, 1.822, 18.188], [4.947, 1.149, 18.079], [2.654, 4.503, 18.147], [8.406, 9.182, 12.683], [1.278, 5.432, 11.017]]}, "structure_after_r2SCAN": {"cell_angstrom": [10.5, 10.5, 29.0], "elements": "O Si O O O O Si O O O Si O O O Si O O Si O Si O Si O O O Si O Si Si O Si Si O O O O Si O O O O O Si O O O O O Si Si Si Si O O O O O O O O Si O O Si Si Si O O Si O Si O O Hf O Hf Hf Hf Hf O Hf O Hf Hf O O Hf O Hf O Hf O Hf O O Hf O O O Hf O Hf O O O O O O O O O O Hf O O O O O O O O O O O Hf Hf Hf O Hf O O Hf O O O O Hf O Hf O Hf O O O O O Ce Ge Ce O O Ce O O O Ge O Ge O Ce O O O O Ge O O O", "tags": "010100001001101001000101011101000010001111011110110101011011111010010011112211221221121212112222111112212221122121222111122212211112121112222121111111111111111111111111", "positions_angstrom": [[2.121, 7.28, 5.05], [6.125, 9.669, 9.378], [10.264, 1.556, 7.785], [3.214, 1.475, 11.841], [2.691, 8.242, 7.54], [8.355, 8.876, 6.605], [4.831, 10.38, 5.934], [0.05, 10.174, 5.824], [5.426, 5.292, 11.072], [6.27, 8.581, 8.173], [0.687, 0.964, 6.562], [1.878, 10.011, 10.488], [1.338, 2.334, 9.786], [10.127, 7.461, 5.421], [0.472, 7.305, 11.173], [0.096, 8.623, 7.837], [5.405, 4.219, 6.2], [5.014, 4.471, 9.736], [1.073, 3.748, 7.39], [0.381, 2.865, 8.544], [3.674, 9.359, 5.356], [8.936, 3.605, 10.528], [3.021, 3.514, 5.527], [7.552, 9.342, 10.149], [0.8, 4.905, 5.066], [6.897, 0.306, 12.898], [0.908, 2.866, 15.363], [4.241, 9.416, 13.735], [0.868, 6.426, 5.634], [6.427, 1.187, 11.61], [1.425, 3.586, 5.815], [3.498, 0.993, 8.157], [4.831, 1.484, 5.46], [4.603, 10.494, 7.526], [6.492, 0.712, 8.978], [6.742, 6.724, 6.443], [9.913, 8.779, 6.375], [4.023, 2.496, 7.759], [3.583, 1.116, 9.703], [0.364, 5.104, 13.926], [7.893, 0.982, 13.96], [9.72, 3.346, 11.911], [6.857, 8.356, 6.687], [5.954, 3.145, 9.695], [5.032, 10.582, 18.311], [7.901, 4.8, 10.644], [3.517, 3.872, 10.001], [1.055, 6.288, 7.253], [0.583, 8.134, 14.13], [6.903, 5.555, 11.687], [1.317, 7.613, 8.143], [8.002, 8.431, 11.39], [0.813, 2.128, 5.412], [9.56, 8.093, 10.989], [2.126, 0.716, 7.304], [3.51, 9.495, 12.332], [3.26, 1.792, 16.578], [6.137, 9.443, 5.691], [8.304, 2.155, 10.119], [1.269, 7.48, 9.754], [3.416, 10.481, 11.003], [9.828, 3.87, 9.198], [7.268, 5.19, 13.184], [5.452, 5.758, 6.813], [6.721, 1.813, 10.126], [3.242, 7.932, 6.022], [4.287, 6.706, 6.207], [4.78, 9.629, 10.259], [4.372, 2.923, 6.216], [5.309, 5.519, 8.42], [2.67, 2.693, 10.814], [7.166, 7.121, 11.468], [6.976, 2.472, 19.999], [7.079, 6.215, 18.22], [1.667, 3.828, 21.855], [3.418, 5.242, 22.341], [3.376, 6.292, 18.425], [8.685, 3.573, 19.786], [3.417, 10.489, 22.354], [5.172, 6.354, 22.061], [5.044, 9.16, 19.823], [8.666, 3.824, 21.859], [-0.083, 5.239, 22.341], [1.676, 8.933, 19.692], [3.374, 4.911, 20.173], [1.667, 1.102, 22.058], [8.596, 8.746, 19.755], [3.416, 9.115, 23.826], [-0.137, 0.919, 18.699], [6.913, 3.867, 23.814], [1.46, 4.771, 15.698], [0.68, 2.717, 17.855], [8.668, 2.573, 23.443], [1.667, 9.076, 21.871], [3.414, 3.87, 23.812], [-0.082, 10.488, 22.354], [5.205, 5.3, 18.322], [3.604, 7.743, 19.77], [-0.063, 2.398, 20.164], [-0.105, 6.326, 18.465], [8.769, 7.5, 18.114], [6.919, 5.24, 22.344], [-0.083, 6.674, 23.872], [8.708, 3.557, 15.666], [3.418, 1.431, 23.871], [5.164, 3.83, 21.857], [5.165, 9.077, 21.871], [4.048, 7.456, 16.907], [6.938, 5.014, 20.196], [-0.082, 1.43, 23.873], [-0.08, 3.868, 23.812], [-0.001, 10.196, 20.278], [1.668, 7.821, 23.45], [-0.08, 5.716, 16.461], [6.923, 6.674, 23.875], [8.667, 1.097, 22.063], [5.17, 1.102, 22.061], [0.435, 9.73, 14.509], [8.732, 10.214, 18.442], [7.131, 10.685, 16.525], [-0.13, 7.744, 20.015], [8.669, 6.352, 22.057], [8.666, 9.073, 21.87], [3.417, 6.675, 23.87], [5.288, 3.806, 19.712], [6.916, 10.487, 22.356], [5.168, 2.578, 23.442], [0.057, 4.988, 20.082], [1.61, 3.62, 19.638], [6.883, 10.256, 20.188], [3.38, 2.454, 19.388], [1.668, 2.578, 23.44], [3.293, 5.357, 15.293], [1.666, 6.354, 22.056], [5.579, 2.562, 17.992], [1.461, 10.309, 18.09], [7.03, 1.008, 18.462], [6.918, 1.428, 23.876], [8.669, 7.82, 23.45], [-0.082, 9.115, 23.826], [5.169, 7.823, 23.452], [3.322, 10.19, 20.279], [6.913, 9.114, 23.828], [1.605, 7.433, 18.268], [9.551, 7.652, 14.428], [6.629, 7.833, 19.412], [8.527, 9.996, 15.325], [-0.583, 2.694, 16.507], [-0.062, 10.497, 10.211], [-0.499, 0.893, 16.392], [4.519, 7.837, 14.1], [8.532, 5.598, 14.961], [9.729, 0.356, 11.795], [5.594, 10.3, 13.712], [1.737, 7.44, 15.06], [0.537, 4.421, 12.36], [3.293, 9.943, 14.94], [3.504, 7.104, 15.305], [7.098, 6.363, 16.242], [1.752, 0.587, 15.731], [1.047, 7.888, 12.559], [8.659, 4.957, 18.332], [2.006, 3.619, 12.022], [8.696, 2.255, 18.109], [4.108, 1.579, 18.032], [1.935, 4.893, 17.954], [7.692, 9.346, 12.669], [0.245, 5.732, 11.222]]}, "run_times": ["melt and quench of 2 cells with the learned potential PET-MAD, 64 runs (168 atoms): 2,917 to 5,629 s each on 4 vCPUs (AMD EPYC, Intel Xeon).", "r²SCAN relaxation, 128 runs (168 atoms): 474 to 12,619 s each on 16 vCPUs (AMD EPYC, Intel Xeon).", "HSE06 single point, 4 runs (168 atoms): 518 to 1,249 s each on 16 vCPUs (AMD EPYC, Intel Xeon)."]}